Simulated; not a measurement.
{"formula": "RhTeBr", "space_group": "P3m1", "property": "one free layer's structure and bands, and the energy to peel it off the crystal", "method": {"name": "r²SCAN+rVV10", "program": "dft", "known_error": "In our tests its exfoliation energies lay within the wide scatter of measurements for three crystals and 35% under the one measurement for a fourth, the gaps of 11 monolayers were on average a fifth narrower than tunnelling spectra give on a substrate (which itself narrows them), and the ionisation energies of three dichalcogenides were within 0.15 eV of the usual values on a substrate, so that with the narrow gaps their affinities came out 0.4 to 0.6 eV too large, while wide-gap BN's ionisation energy was 1.5 eV too small."}, "notes": ["A layer's two faces differ, and the crystal's layers all point one way, so the free layer's energy includes that of the field across it, which the crystal lacks.", "The layer is polar, so its ionisation energies and affinities are for its lower face and then its upper one, by the heights in its structure.", "The layer's values leave out spin–orbit coupling, which can narrow a gap by several tenths of an eV, and move its edges, where they have Te states.", "The shortest contact between the crystal's layers is Te–Br.", "The layer was relaxed with about 14 Å of vacuum between its images, keeping its symmetry, and wasn't tested for distortions or unstable vibrations. Its cell is converged to about 0.3% by its stress, with any steps made between relaxations in fixed cells.", "The space group and the ground state are the bulk crystal's, as are the sizes of the errors in the later notes, though their warnings about the method hold for the layer too."], "caution": "Some of these results are doubtful; see the notes after them.", "structure": {"free_layer": {"layer_group_in_its_standard_setting": "p3m1", "cell": {"a": 3.73, "b": 3.73, "gamma": 120.0}, "columns": ["element", "x", "y", "height_Å"], "atoms": [["Rh", 0.0, 0.0, 0.078], ["Te", 0.6667, 0.3333, 1.473], ["Br", 0.3333, 0.6667, -1.473]], "relaxed_in": "r²SCAN+rVV10"}, "bulk_crystal": {"cell": {"a": 3.737, "c": 6.238}, "sites": [["Rh", "1a", 0, 0, 0], ["Te", "1b", "1/3", "2/3", 0.2238], ["Br", "1c", "2/3", "1/3", 0.7497]], "relaxed_in": "r²SCAN+rVV10", "starting_structure": "a calculated one from the Alexandria database"}}, "values": {"exfoliation_energy_meV_per_Å2": 18.5, "exfoliation_energy_meV_per_atom": 75, "exfoliation_energy_from_a_better_stacking_meV_per_Å2": 18.9, "layer_band_gap_eV": 1.71, "layer_gap_is_direct": false, "layer_least_direct_gap_eV": 1.88, "layer_valence_top_at": "a point 0.3 of the way from Γ to K", "layer_conduction_bottom_at": "a point 0.8 of the way from Γ to K", "layer_ionisation_energy_eV": [6.36, 5.67], "layer_electron_affinity_eV": [4.65, 3.96], "layer_step_in_vacuum_level_eV": 0.7, "layer_magnetic_order": "none", "layer_thickness_between_outermost_nuclei_Å": 2.95, "layer_strain_when_freed_percent": -0.2, "layer_spacing_in_the_crystal_Å": 6.24, "shortest_contact_between_layers_Å": 3.93}, "ground_state": {"method": "r²SCAN+rVV10", "program": "dft", "energy_above_hull_meV_per_atom": 5, "magnetic_order": "none"}, "notes_on_the_results": {"notes": ["By an estimate from runs of rigid layers, the crystal would gain 0.4 meV/Å² by sliding its layers to another stacking.", "Where the edges lie is less sure than the gap, since other valleys may come close.", "The layer's gap in HSE06 isn't given, since that is set up only for a layer with a gap of its own whose two faces' vacuum levels differ by under 0.5 eV.", "In the DFT code's r²SCAN+rVV10, with no dipole correction, the layer's gap is 1.60 eV with spin–orbit coupling and 1.71 eV without. Without the dipole correction, the field of the layer's images can move both these results, so neither can be set against the 1.71 eV that it has with that correction.", "The gap with spin–orbit coupling isn't given as a value, since its run lacks a dipole correction.", "The remaining notes are on the crystal's structure and ground state.", "The crystal lies 5 meV per atom above another structure of this formula, one built by analogy with a form of RhTeCl, in space group C2/m.", "In our tests on compounds of Rh, Ir, Pd, Pt or Au with oxygen or a halogen, so narrow a gap in r²SCAN+rVV10 was typically 45 to 65% narrower than HSE06's, which may itself be too wide."]}, "run_times": {"this_property": ["r²SCAN+rVV10 single point, 7 runs (3 atoms): from 4 s (81 k-points, cell with vacuum) to 14 s (486 k-points) on 4 vCPUs (AMD EPYC), summing to 46 s.", "r²SCAN+rVV10 relaxation in a fixed cell, 3 runs (3 atoms, 81 k-points, cell with vacuum): from 6 s to 11 s (both of those: 5 steps) on 4 vCPUs (AMD EPYC), summing to 27 s.", "r²SCAN+rVV10 single point with band energies, 6 runs (3 atoms, 36 k-points, cell with vacuum): from 5 s (bands at 24 k-points) to 12 s (bands at 40 k-points) on 4 vCPUs (AMD EPYC), summing to 47 s.", "r²SCAN+rVV10+SOC single point with band energies (3 atoms, 36 k-points, bands at 13 k-points, cell with vacuum): 8 s on 4 vCPUs (AMD EPYC).", "r²SCAN+rVV10+SOC single point with band energies (3 atoms, 36 k-points, with a search for the band edges over many further k-points, cell with vacuum): 7 s on 16 vCPUs (AMD EPYC).", "Together these used 10 vCPU-minutes."]}}